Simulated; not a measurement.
{"formula": "C24H20BRb", "space_group": "I-42m", "property": "second-order optical susceptibility", "method": {"name": "r²SCAN perturbation theory to third order, for the electrons at low frequency with the ions held, on the structure from r²SCAN+rVV10", "program": "The DFT code, with our own scripts for the figures over directions", "known_error": "In our tests on 17 crystals with gaps over 1.5 eV in r²SCAN, a main entry was typically 15% from the one measured with infrared light and at worst 3 times it, in NaNO₂, and small entries were far rougher."}, "notes": ["The response has local fields but no excitons, and keeps r²SCAN's own gap, which is about 4.1 eV on its k-mesh, though a mesh can miss the band edges.", "d is half of χ⁽²⁾, in Voigt's notation with x, y and z along a, b and c. Symmetry, and Kleinman's at low frequency, gives the entries that aren't listed, and all change sign in the inverted crystal.", "A powder's d is Kurtz and Perry's root mean square over orientations, which ignores phase matching. The largest d is a size, without its sign.", "Miller's ratio is the powder's d over the cube of the mean linear susceptibility.", "The groups that contain hydrogen are held in one orientation here. In a real crystal such groups often turn or are disordered, which can average their share of the effect away.", "The remaining notes are on the crystal's structure and ground state.", "The gap in r²SCAN+rVV10 is typically 20 to 30% too narrow, by our tests."], "structure": {"cell": {"a": 11.008, "c": 7.984}, "sites": [["Rb", "2a", 0, 0, 0], ["B", "2b", 0, 0, 0.5], ["C", "8i", 0.0824, 0.0824, 0.3729], ["C", "8i", 0.2096, 0.2096, 0.1164], ["C", "16j", 0.0395, 0.1926, 0.3065], ["C", "16j", 0.1014, 0.2554, 0.1812], ["H", "8i", 0.2571, 0.2571, 0.0168], ["H", "16j", 0.0459, 0.2292, 0.6482], ["H", "16j", 0.0644, 0.3398, 0.1328]], "relaxed_in": "r²SCAN+rVV10", "starting_structure": "a measured one from the Crystallography Open Database"}, "values": {"powder_d_pm_per_V": 0.43, "largest_d_with_pump_and_harmonic_polarised_alike_pm_per_V": 0.58, "light_polarised_for_that_d": "at θ = 55° from z and φ = 45° from x", "d_pm_per_V": {"d14": 0.51}, "refractive_indices_for_light_polarised": {"across c": 1.656, "along c": 1.64}, "miller_ratio_pm_per_V": 0.083}, "ground_state": {"method": "r²SCAN+rVV10", "program": "dft", "energy_above_hull_meV_per_atom": 133, "magnetic_order": "none"}, "run_times": {"this_property": ["r²SCAN DFPT Raman tensors and χ⁽²⁾ with their ground state (46 atoms, 2×2×2 k-mesh, 3×3×3 k-mesh for the density and further k-points of its own for the field's response): 91 s on 16 vCPUs (Intel Xeon)."]}}